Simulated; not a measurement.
{"formula": "RbTiO(PO4)", "space_group": "Pna2_1", "property": "relaxed structure and ground state", "method": {"name": "RPBE", "program": "dft", "in_general": "The crystal is relaxed with density functional theory in a plane-wave PAW code, using RPBE, a GGA functional, with spin. DFT starts from a learned potential's guess (PET-MAD or PET-OMat) where that lies near the starting structure, and from the starting structure too where the guess goes far. A few collinear magnetic orders are tried wherever a moment survives, and the relaxation keeps the starting symmetry unless such an order lowers it. All this is at 0 K, for perfectly ordered crystals, without zero-point energy, spin–orbit coupling, a Hubbard U or long-range dispersion forces."}, "values": {"volume_Å3_per_atom": 15.0, "density_g_per_cm3": 3.38, "formation_energy_eV_per_atom": -2.443, "band_gap_eV": 3.0, "least_direct_gap_eV": 3.03, "magnetic_order": "none"}, "structure": {"cell": {"a": 13.32, "b": 6.687, "c": 10.777}, "sites": [["Rb", "4a", 0.106, 0.1953, 0], ["Rb", "4a", 0.1147, 0.7841, 0.2501], ["Ti", "4a", 0.1296, 0.4978, 0.5781], ["Ti", "4a", 0.2475, 0.7659, 0.826], ["P", "4a", -0.0006, 0.3362, 0.319], ["P", "4a", 0.1797, 0.0027, 0.5671], ["O", "4a", 0.0146, 0.4798, 0.4295], ["O", "4a", 0.0171, 0.5375, 0.6968], ["O", "4a", 0.096, 0.7986, 0.8414], ["O", "4a", 0.0951, 0.2058, 0.2956], ["O", "4a", 0.115, 0.1913, 0.5972], ["O", "4a", 0.115, 0.8153, 0.5365], ["O", "4a", 0.2207, 0.4543, 0.4362], ["O", "4a", 0.2229, 0.5488, 0.6876], ["O", "4a", 0.2495, 0.4576, 0.1799], ["O", "4a", 0.2512, 0.5462, 0.9512]], "relaxed_in": "RPBE", "starting_structure": "a measured one from the Crystallography Open Database", "before_relaxation": {"space_group": "Pna2_1", "cell": {"a": 12.963, "b": 6.503, "c": 10.561}, "sites": [["Rb", "4a", 0.1055, 0.1921, 0], ["Rb", "4a", 0.115, 0.7835, 0.2488], ["Ti", "4a", 0.1271, 0.4997, 0.5745], ["Ti", "4a", 0.2483, 0.768, 0.8231], ["P", "4a", 0.0003, 0.3331, 0.3169], ["P", "4a", 0.1799, 0.0019, 0.5623], ["O", "4a", 0.0145, 0.4791, 0.4286], ["O", "4a", 0.0136, 0.5389, 0.6943], ["O", "4a", 0.0945, 0.8062, 0.8376], ["O", "4a", 0.0981, 0.2018, 0.2952], ["O", "4a", 0.1129, 0.1904, 0.5901], ["O", "4a", 0.1138, 0.8115, 0.5322], ["O", "4a", 0.222, 0.4607, 0.4315], ["O", "4a", 0.2226, 0.5451, 0.6845], ["O", "4a", 0.2479, 0.4579, 0.1743], ["O", "4a", 0.249, 0.5437, 0.9474]]}}, "measured": ["Measured at 293 K: a = 12.963 Å, b = 6.503 Å and c = 10.561 Å (Norberg et al., Acta Crystallographica B, 2003; COD 2103975). The relaxed volume is 7.8% larger. In the measured cell, the relaxed fractional coordinates put every atom within 0.06 Å of its measured place."], "notes_on_the_results": {"notes": ["Relaxed RbTiO(PO₄): space group Pna2_1, 64 atoms in the primitive cell, 15.00 Å³ per atom, 3.38 g/cm³", "Neighbours: Rb1 and Rb2 have 9 O at 2.81 to 3.48 Å [more O from 3.82 Å]. Ti1 has 6 O (1 at 1.75 and 5 at 1.97 to 2.22 Å) [TiO₆ octahedron, uneven bonds, angles 81 to 101°]. Ti2 has 6 O at 1.78 to 2.16 Å [TiO₆ octahedron, uneven bonds, angles 84 to 96°]. P1 and P2 have 4 O at 1.54 to 1.58 Å. O1, O4, O6, O9 and O10 have 1 P at 1.54 to 1.58 Å, 1 Ti at 2.00 to 2.22 Å (P–O–Ti 132 to 135°) and 2 Rb at 2.81 to 3.31 Å. O2 has 1 P at 1.58 Å, 1 Ti at 1.99 Å (P–O–Ti 135°) and 2 Rb at 2.84 and 3.22 Å. O3 and O5 have 1 P at 1.56 to 1.58 Å, 1 Ti at 2.04 to 2.07 Å (P–O–Ti 136 to 137°) and 1 Rb at 3.16 to 3.48 Å. O7 has 2 Ti at 1.78 and 1.97 Å (140° apart) and 2 Rb at 2.90 and 3.30 Å. O8 has 2 Ti at 1.75 and 2.11 Å (136° apart) and 2 Rb at 2.87 and 3.20 Å. The shortest Rb–P distance is 3.45 Å, Ti–Ti 3.53 Å, Rb–Ti 3.80 Å and Rb–Rb 3.85 Å.", "Formation energy: −2.443 eV per atom, from bcc Rb (space group Im-3m), hcp Ti (space group P6_3/mmc), black P (space group Cmce; measured enthalpies start from red P or else from white P, which lies higher) and O₂ molecules.", "Magnetism: no moments survive from a start with parallel spins.", "Band gap (RPBE): 3.00 eV, indirect, from Γ to a point near k = (0.5, 0.5, 0.13). The least direct gap is 3.03 eV, at Γ. Here k is in the reciprocal axes of the conventional cell."]}, "run_times": {"this_calculation": ["The learned potential PET-MAD, first guess at the structure, which DFT may not use (64 atoms): 24 s on 4 vCPUs (Intel Xeon).", "RPBE single point, 2 runs (64 atoms): 32 s (12 k-points, spin-polarised) and 58 s (54 k-points) on 16 vCPUs.", "RPBE relaxation (64 atoms, 12 k-points, 10 steps): 40 s on 16 vCPUs (Intel Xeon).", "RPBE single point with band energies, 3 runs (64 atoms, 12 k-points): from 31 s (bands at 17 k-points) to 79 s (bands at 40 k-points) on 16 vCPUs, summing to 2.4 min.", "Together these used 75 vCPU-minutes."]}}